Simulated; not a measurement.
{"formula": "Sc5Al3", "space_group": "I4/mmm", "property": "orbital make-up of the electronic states", "method": {"name": "r²SCAN, with Löwdin's projections of the states", "program": "our DFT code", "known_error": "In our tests on 61 crystals, our DFT code and VASP agreed within 0.05 eV on a centre and 1 point on a share nine times in ten, but another choice of orbitals often changes a share by 10 to 60% of itself, and typically moves a centre by 0.1 eV, or by 0.3 for an early metal's d and 0.7 for a metal's p."}, "notes": ["Our DFT code projects the states on free atoms' orbitals, made orthogonal by Löwdin's method, and our own script averages over energy, so counts and shares are approximate.", "A shell's centre is the mean energy of the middle 80% of its filled states, over all its element's atoms, and its marks are the means around their 10% and 90% points. Its count includes its share of the bonds, so a formally empty shell has one too.", "Energies are from the Fermi level, and states are counted down to −17 eV. A shell may have gaps between its marks, so its centre is a mean and needn't be a level. Weight in a distant band can pull a mark far out, and the centre too.", "Densities of states are of both spins, and are converged to about 5%, except beside narrow peaks and in dips. Those at the Fermi level are averaged over about 0.1 eV, so beside a steep edge they take in its tail.", "The rest of the states lies in shells that aren't named, such as most elements' outer s, or in no orbital, as between the atoms. Most metals' empty p shells aren't projected on, so their neighbours' counts and shares take in part of that weight.", "The d shell of Sc is wide enough to take in part of the neighbours' states, so its weight in the filled states and at the Fermi level can be too high.", "The remaining notes are on the crystal's structure and ground state.", "r²SCAN can give a metal moments that are too large, or that the real one lacks, and can choose the wrong order."], "values": {"filled_shells": {"Sc 3d": {"electrons_per_atom": 1.9, "centre_eV": -1.29, "lower_mark_eV": -3.8, "upper_mark_eV": -0.2}, "Al 3p": {"electrons_per_atom": 2.6, "centre_eV": -2.14, "lower_mark_eV": -4.8, "upper_mark_eV": -0.7}}, "states_at_the_fermi_level_per_eV_per_atom": 0.51, "mean_states_per_eV_per_atom_in_ranges_from_the_fermi_level": {"−1.5 to 0 eV": 0.79, "−0.3 to 0 eV": 0.61, "0 to 0.3 eV": 0.49, "0 to 1.5 eV": 0.93}, "shares_at_the_fermi_level_percent": {"Sc 3d": 78, "Al 3p": 13, "the rest": 10}, "states_at_the_fermi_level_per_eV_per_atom_of_its_element": {"Sc 3d": 0.64, "Al 3p": 0.17}}, "structure": {"cell": {"a": 4.592, "c": 15.693}, "sites": [["Sc", "2a", 0, 0, 0], ["Sc", "8g", 0, 0.5, 0.1332], ["Al", "2b", 0, 0, 0.5], ["Al", "4e", 0, 0, 0.2479]], "relaxed_in": "r²SCAN", "starting_structure": "a calculated one from the Alexandria database"}, "ground_state": {"method": "r²SCAN", "program": "our DFT code", "energy_above_hull_meV_per_atom": 41, "magnetic_order": "antiferromagnetic"}, "notes_on_the_results": {"notes": ["Within 1.5 eV of the Fermi level the density of states, per eV and atom and averaged over about 0.1 eV, is highest (1.52) at +1.30 eV. Within 1.5 eV of the Fermi level it is lowest (0.45) at +0.10 eV."]}, "run_times": {"this_property": ["Our DFT code, r²SCAN single point with density of states (16 atoms, 192 k-points, 980-point k-mesh for the density of states, spin-polarised): 31 s on 16 vCPUs (Intel Xeon)."]}}